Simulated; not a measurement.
{"formula": "LaFeNi3Cu", "space_group": "P-6m2", "property": "plasma frequency and Fermi velocity", "method": {"name": "r²SCAN", "program": "The DFT code and BoltzTraP2 26.3.1", "known_error": "In our tests on 28 metals, its plasma frequencies missed the measured ones by 13% in the median and were mostly too high, most of all in the magnets Fe and FeSn, at 1.7 and 2.6 times the measured."}, "notes": ["BoltzTraP2 interpolated the bands from 189 irreducible k-points. The sums over the Fermi surface are at 300 K, without spin–orbit coupling. The plasma frequency is Drude's, unscreened. All electrons are taken to have one mean free path λ, which isn't calculated. Correlations that make electrons heavier are left out.", "These are the figures of the magnetic order that is given, and can change much with that order.", "The remaining notes are on the crystal's structure and ground state.", "r²SCAN puts the magnetic metals Cr, Fe and Co too low in energy beside many of their compounds, so one that has been made can seem unstable, most of all where that element is among its competing phases.", "r²SCAN can give a metal moments that are too large, or that the real one lacks, and can choose the wrong order."], "structure": {"cell": {"a": 5.113, "c": 3.887}, "sites": [["La", "1a", 0, 0, 0], ["Fe", "1c", "1/3", "2/3", 0], ["Ni", "3k", 0.4997, 0.5003, 0.5], ["Cu", "1e", "2/3", "1/3", 0]], "relaxed_in": "r²SCAN", "starting_structure": "a calculated one from the Materials Project"}, "values": {"plasma_frequency_eV": 4.0, "rms_fermi_velocity_1e5_m_per_s": 3.8, "resistivity_times_mean_free_path_1e-16_ohm_m2": 12.9, "lowest_plasma_frequency_eV": 3.31, "highest_plasma_frequency_eV": 5.11, "resistivity_times_mean_free_path_along_best_axis_1e-16_ohm_m2": 7.95, "resistivity_times_mean_free_path_along_worst_axis_1e-16_ohm_m2": 18.7, "spin_polarisation_of_current_percent": 23}, "ground_state": {"method": "r²SCAN", "program": "dft", "energy_above_hull_meV_per_atom": 53, "magnetic_order": "ferromagnetic"}, "notes_on_the_results": {"notes": ["The plasma frequency is 3.31 eV in the ab plane and 5.11 along c, with a root mean square of 4.00.", "The resistivity times λ is 18.7 × 10⁻¹⁶ Ω m² in the ab plane and 7.95 along c, with a harmonic mean of 12.9.", "The mean plasma frequency is 3.14 eV for the majority spin and 2.48 eV for the minority spin, which add in squares. In these sums the two spins have 0.19 and 0.43 states per eV and atom, with root-mean-square velocities of 5.35 and 2.84 × 10⁵ m/s. With one relaxation time, the current's spin polarisation is 23%, in favour of the majority spin."]}, "run_times": {"this_property": ["r²SCAN single point with band energies (6 atoms, 1,300 k-points, bands at 84 k-points, spin-polarised): 45 s on 4 vCPUs (AMD EPYC).", "r²SCAN single point with band energies, 2 runs (6 atoms, 1,300 k-points, spin-polarised): 17 s (bands at 189 k-points) and 26 s (bands at 320 k-points) on 16 vCPUs (AMD EPYC).", "BoltzTraP2, band interpolation and Boltzmann transport, 2 runs (6 atoms, 12 bands): 8 s (84 irreducible k-points) and 10 s (189 irreducible k-points) on 4 vCPUs (AMD EPYC).", "Together these used 16 vCPU-minutes."]}}